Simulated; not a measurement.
{"formula": "InSnBr3", "space_group": "R-3", "property": "Bader charges", "method": {"name": "r²SCAN+rVV10, with Bader's analysis of the density", "program": "our DFT code", "known_error": "In our tests on over 100 crystals, our DFT code's and VASP's mean charges of an element differed by 0.01 e in the median, and by about 0.3 e at most, in perchlorates, where our DFT code's match a calculation with all the electrons."}, "notes": ["A Bader charge is not an oxidation state: in a salt it's usually smaller, and in an alloy it also counts how the atoms share the space.", "Our own script averages the atoms' charges, and gives any maximum of the density on a bond between two like atoms of a non-metal or metalloid to those atoms.", "The values leave out spin–orbit coupling.", "The remaining notes are on the crystal's structure and ground state.", "The gap of a halide in r²SCAN+rVV10 is typically 25 to 35% too narrow, by our tests."], "caution": "The crystal's structure or ground state is in some doubt; see the notes after the results.", "structure": {"cell": {"a": 8.446, "c": 16.679}, "sites": [["In", "6c", 0, 0, 0.1043], ["Sn", "6c", 0, 0, 0.3481], ["Br", "18f", 0.0147, 0.2659, 0.2457]], "relaxed_in": "r²SCAN+rVV10", "starting_structure": "a calculated one from the Alexandria database"}, "values": {"mean_charges_e": {"In": 0.73, "Sn": 1.17, "Br": -0.63}, "mean_basin_volumes_Å3": {"In": 30.7, "Sn": 28.5, "Br": 37.5}}, "ground_state": {"method": "r²SCAN+rVV10", "program": "our DFT code", "energy_above_hull_meV_per_atom": 48, "magnetic_order": "none"}, "notes_on_the_results": {"notes": ["The remaining notes are on the crystal's structure and ground state.", "The crystal's relaxation moved far from the starting structure.", "Another structure of this formula, one from the Materials Project in space group Fmm2, lies 22 meV per atom below the crystal."]}, "run_times": {"this_property": ["Our DFT code, r²SCAN+rVV10 single point with Bader charges (10 atoms, 5×5×5 k-mesh): 27 s on 4 vCPUs (Intel Xeon)."]}}